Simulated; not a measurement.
{"material": "amorphous SiO₂/largely crystalline HfO₂ with an oxide layer of 50% Ag and 50% Ba", "family": "dipole layers between amorphous silica and largely crystalline hafnia", "design": {"dopant": "Ag", "codopant": "Ba", "share": 50}, "added_cations_1e14_per_cm2": {"Ag": 3.63, "Ba": 3.63}, "method": "Learned potentials made this structure. NEP89 quenched the two films, and PET-MAD relaxed them, and then, with every mass set to 25 u, melted the middle of the stack at 5000 K, held it at 3200 K for 4.5 ps, cooled it to 1400 K in 9 ps and then to 100 K, and relaxed it. r²SCAN at 500 eV (PAW, Γ point, dipole correction) then relaxed it for up to 12 steps, towards 0.12 eV/Å. Atoms tagged 0 stayed where the potentials put them, and those tagged 2 moved as one body. The undoped stacks' and crystalline oxides' values were calculated beforehand in the DFT code, with the same PAW files. A threshold shift is the vacuum step of a blank, which is the same stack with a layer of HfO₂, less this stack's.", "check_against_measurements": "This method missed its check: for six elements, differences between mean shifts were 0.32 V off, where 0.25 was allowed and predicting no change gives 0.44. That supports a large change's direction, and not its size. The other quantities are unchecked. No measured shift was compared for Ag. No measured shift was compared for Ba.", "limits": "There is no silicon channel, gate metal or fixed charge, and the layer was put at the interface by hand. The potentials have no explicit long-range electrostatics. PET-MAD's energies favour large dipoles more than r²SCAN's do, so it probably exaggerates differences between layers. The slab's free faces can set its gap. The melt's height is fixed by an assumed volume for each oxide, which the added thickness mostly repeats.", "note": "This is one small glass. Its step scatters from glass to glass by 0.6 to 1.2 V, depending on the layer, so only the mean of many is a prediction. A state's shares are as the DFT code divides it among the atoms, and another division would give other shares.", "zero_of_the_shifts": "The blank only adds HfO₂ to HfO₂, which should shift nothing, yet its vacuum step lies 0.26 ± 0.05 V from that of the stack with no layer, for an unknown cause. So the zero of these shifts is unsure by about that much, and those from the blank were mostly more negative than the measured ones.", "threshold_shift_of_all_cells_V": {"mean": -1.157, "standard_error": 0.089, "cells": 121, "mean_from_the_stack_with_no_layer": -0.899}, "r2SCAN": {"vacuum_step_hafnia_less_silica_eV": -1.759, "slab_gap_eV": 2.863, "highest_filled_state_shares": {"O": 0.38, "Si": 0.02, "Hf": 0.02, "Ba": 0.01, "Ag": 0.59}, "lowest_empty_state_shares": {"O": 0.39, "Si": 0.0, "Hf": 0.61, "Ba": 0.0, "Ag": 0.0}, "threshold_shift_V": 1.212, "largest_force_left_eV_per_angstrom": 0.076, "dopants": {"Ag": {"effective_coordination_number": 2.62, "oxygen_bond_angstrom": 2.202, "share_of_its_oxygens_on_Si": 0.8, "share_of_its_oxygens_on_Hf": 0.3}, "Ba": {"effective_coordination_number": 5.38, "oxygen_bond_angstrom": 2.71, "share_of_its_oxygens_on_Si": 0.79, "share_of_its_oxygens_on_Hf": 0.32}}, "Si_O_Si_bridges": 40, "oxygens_on_one_Si": 16, "O_O_bonds": 0}, "structure_from_the_learned_potentials": {"cell_angstrom": [10.5, 10.5, 29.0], "elements": "O O Si Si O O O O O Si O O O Si Si Si O O Si O Si O O Si O Si O Si O O O O O O O Si Si O Si O Si Si Si O O O Si Si O Si O O O O Si O O Si O O O O O O Si O O O O O Si O Hf O O O O Hf Hf Hf O O O O O Hf O Hf O Hf O O O O Hf Hf O O Hf O O O Hf Hf Hf O O O O Hf O O Hf O O Hf Hf O O O O O O O O Hf O Hf O O O O Hf O O O Hf Hf O Hf O O Hf O Ba Ag O Ba Ag Ba Ag Ag O O Ba O O O", "tags": "01011100010100111110101100111011011000000010000101000001101110110101001122121222111121212111222212121112122211222112112212211112111212212221121211111111111111", "positions_angstrom": [[4.548, 9.423, 6.206], [9.944, 3.477, 9.238], [1.286, 8.733, 8.815], [0.479, 2.301, 9.782], [6.49, 2.208, 12.369], [3.662, 0.497, 10.206], [8.358, 1.677, 8.376], [8.595, 7.397, 7.67], [8.01, 4.345, 7.482], [4.542, 6.81, 10.182], [7.079, 8.586, 5.717], [10.295, 1.44, 10.932], [4.397, 6.359, 8.593], [4.321, 5.8, 7.097], [5.137, 0.542, 16.743], [3.089, 9.637, 10.934], [9.002, 8.263, 10.301], [1.308, 2.455, 14.291], [1.841, 3.871, 14.764], [0.946, 1.65, 8.358], [9.361, 7.214, 9.1], [2.76, 8.645, 8.128], [6.37, 1.518, 9.802], [6.135, 2.74, 10.918], [8.089, 6.135, 5.49], [7.242, 4.876, 6.137], [6.972, 3.697, 16.168], [3.443, 2.056, 9.809], [2.857, 10.046, 12.461], [6.336, 0.711, 5.234], [4.03, 8.329, 10.541], [3.832, 5.796, 11.254], [6.229, 2.314, 7.274], [8.085, 6.406, 12.024], [5.281, 5.008, 13.439], [0.662, 1.818, 6.748], [0.393, 9.435, 6.141], [3.767, 2.085, 8.208], [6.037, 2.273, 5.676], [2.039, 2.406, 6.172], [8.977, 3.139, 7.945], [6.831, 1.205, 8.274], [0.824, 6.081, 16.425], [0.237, 0.528, 5.842], [6.647, 10.227, 7.653], [4.456, 2.57, 5.535], [3.451, 2.866, 6.791], [8.688, 7.996, 11.917], [1.895, 8.942, 5.699], [3.862, 5.569, 12.909], [9.952, 2.892, 6.663], [6.951, 3.549, 5.165], [3.434, 4.455, 7.073], [9.718, 8.455, 5.547], [8.378, 7.651, 6.082], [4.516, 2.95, 10.692], [2.016, 2.691, 10.295], [3.227, 8.516, 6.554], [7.613, 9.134, 12.286], [2.768, 4.416, 13.494], [1.639, 8.904, 18.393], [3.613, 6.975, 6.226], [6.967, 4.166, 10.705], [6.163, 6.698, 10.342], [6.135, 9.835, 6.156], [8.674, 5.838, 9.624], [0.512, 7.299, 8.992], [10.005, 8.154, 12.845], [0.296, 9.447, 7.754], [5.799, 5.492, 6.531], [7.42, 5.738, 10.648], [1.586, 9.374, 10.261], [1.528, 0.091, 22.306], [5.363, 8.845, 21.826], [10.083, 7.066, 16.584], [0.16, 0.095, 23.778], [1.433, 7.01, 20.2], [9.365, 1.84, 23.406], [1.527, 7.091, 22.304], [9.365, 8.839, 23.408], [3.475, 6.933, 13.666], [2.703, 3.764, 16.188], [6.668, 0.161, 20.132], [7.57, 8.532, 18.452], [5.408, 7.094, 23.784], [8.216, 6.825, 17.509], [8.22, 0.09, 23.834], [5.33, 5.55, 19.667], [2.64, 1.841, 22.022], [10.184, 5.152, 19.698], [4.162, 10.324, 19.612], [4.391, 7.478, 18.876], [0.16, 7.094, 23.779], [8.22, 3.591, 23.833], [4.112, 8.839, 23.41], [6.776, 7.091, 22.311], [9.115, 3.542, 20.124], [0.112, 5.347, 21.821], [2.48, 0.306, 18.591], [7.888, 1.841, 22.022], [3.53, 5.096, 18.82], [5.965, 1.629, 17.792], [7.459, 3.6, 17.966], [1.527, 3.591, 22.305], [5.785, 8.872, 19.485], [8.219, 7.09, 23.835], [5.408, 0.093, 23.783], [7.889, 5.342, 22.021], [1.191, 3.666, 20.026], [5.242, 1.638, 19.749], [7.89, 8.84, 22.022], [5.408, 3.593, 23.785], [4.112, 5.34, 23.411], [6.488, 5.594, 18.098], [3.53, 0.559, 16.895], [4.113, 1.84, 23.411], [7.882, 0.021, 17.812], [6.469, 7.097, 20.298], [0.113, 8.845, 21.822], [5.362, 5.346, 21.827], [3.466, 2.243, 19.11], [0.16, 3.592, 23.777], [2.967, 3.592, 23.833], [8.969, 4.947, 17.975], [8.634, 1.94, 18.2], [10.157, 1.837, 19.645], [6.132, 3.574, 19.857], [6.777, 0.09, 22.311], [0.697, 5.028, 15.187], [9.424, 10.337, 19.265], [9.505, 7.097, 19.435], [2.968, 0.09, 23.833], [2.523, 6.985, 18.523], [0.112, 1.846, 21.82], [2.641, 8.841, 22.018], [1.229, 0.186, 20.247], [9.364, 5.341, 23.407], [6.776, 3.591, 22.311], [5.361, 1.846, 21.827], [2.277, 3.542, 18.173], [1.064, 1.832, 18.135], [2.967, 7.091, 23.832], [0.064, 8.772, 19.746], [2.64, 5.341, 22.02], [7.685, 4.331, 13.942], [8.27, 0.522, 11.201], [2.267, 6.849, 16.514], [4.072, 1.814, 13.455], [1.504, 7.511, 13.222], [4.96, 6.241, 15.784], [8.906, 8.425, 14.886], [6.787, 10.039, 13.989], [5.571, 0.751, 15.233], [1.019, 5.318, 17.96], [0.432, 0.344, 13.131], [7.423, 6.804, 15.747], [5.786, 9.721, 17.456], [8.661, 10.185, 16.17]]}, "structure_after_r2SCAN": {"cell_angstrom": [10.5, 10.5, 29.0], "elements": "O O Si Si O O O O O Si O O O Si Si Si O O Si O Si O O Si O Si O Si O O O O O O O Si Si O Si O Si Si Si O O O Si Si O Si O O O O Si O O Si O O O O O O Si O O O O O Si O Hf O O O O Hf Hf Hf O O O O O Hf O Hf O Hf O O O O Hf Hf O O Hf O O O Hf Hf Hf O O O O Hf O O Hf O O Hf Hf O O O O O O O O Hf O Hf O O O O Hf O O O Hf Hf O Hf O O Hf O Ba Ag O Ba Ag Ba Ag Ag O O Ba O O O", "tags": "01011100010100111110101100111011011000000010000101000001101110110101001122121222111121212111222212121112122211222112112212211112111212212221121211111111111111", "positions_angstrom": [[4.548, 9.423, 6.206], [9.94, 3.468, 9.242], [1.286, 8.733, 8.815], [0.481, 2.299, 9.79], [6.528, 2.192, 12.306], [3.624, 0.517, 10.263], [8.358, 1.677, 8.376], [8.595, 7.397, 7.67], [8.01, 4.345, 7.482], [4.54, 6.823, 10.149], [7.079, 8.586, 5.717], [10.322, 1.44, 10.96], [4.397, 6.359, 8.593], [4.321, 5.8, 7.097], [5.208, 0.556, 16.436], [3.065, 9.62, 10.947], [8.994, 8.239, 10.257], [1.283, 2.362, 14.138], [1.819, 3.794, 14.532], [0.946, 1.65, 8.358], [9.371, 7.189, 9.078], [2.76, 8.645, 8.128], [6.352, 1.485, 9.789], [6.136, 2.732, 10.87], [8.089, 6.135, 5.49], [7.242, 4.876, 6.137], [6.964, 3.612, 15.902], [3.427, 2.063, 9.799], [2.83, 9.961, 12.486], [6.336, 0.711, 5.234], [4.032, 8.337, 10.531], [3.784, 5.756, 11.112], [6.229, 2.314, 7.274], [8.073, 6.369, 11.966], [5.238, 4.849, 13.229], [0.662, 1.818, 6.748], [0.393, 9.435, 6.141], [3.767, 2.085, 8.208], [6.037, 2.273, 5.676], [2.039, 2.406, 6.172], [8.977, 3.139, 7.945], [6.831, 1.205, 8.274], [0.841, 6.013, 16.151], [0.237, 0.528, 5.842], [6.647, 10.227, 7.653], [4.456, 2.57, 5.535], [3.451, 2.866, 6.791], [8.684, 7.945, 11.858], [1.895, 8.942, 5.699], [3.829, 5.46, 12.733], [9.952, 2.892, 6.663], [6.951, 3.549, 5.165], [3.434, 4.455, 7.073], [9.718, 8.455, 5.547], [8.378, 7.651, 6.082], [4.52, 2.946, 10.662], [2.013, 2.722, 10.276], [3.227, 8.516, 6.554], [7.588, 9.077, 12.162], [2.7, 4.316, 13.239], [1.694, 8.825, 18.056], [3.613, 6.975, 6.226], [6.959, 4.149, 10.618], [6.16, 6.7, 10.319], [6.135, 9.835, 6.156], [8.681, 5.81, 9.585], [0.512, 7.299, 8.992], [9.981, 8.099, 12.799], [0.296, 9.447, 7.754], [5.799, 5.492, 6.531], [7.409, 5.724, 10.586], [1.573, 9.374, 10.258], [1.56, 0.005, 21.972], [5.395, 8.76, 21.493], [10.118, 7.009, 16.337], [0.192, 0.009, 23.445], [1.492, 6.949, 19.873], [9.397, 1.755, 23.072], [1.559, 7.006, 21.971], [9.397, 8.754, 23.075], [3.462, 6.8, 13.537], [2.747, 3.721, 15.915], [6.709, 0.071, 19.808], [7.644, 8.452, 18.056], [5.44, 7.008, 23.451], [8.259, 6.691, 17.198], [8.252, 0.005, 23.5], [5.377, 5.475, 19.355], [2.672, 1.755, 21.688], [10.211, 5.049, 19.382], [4.222, 10.231, 19.235], [4.465, 7.401, 18.506], [0.193, 7.008, 23.446], [8.252, 3.506, 23.499], [4.144, 8.754, 23.076], [6.809, 7.006, 21.977], [9.165, 3.426, 19.812], [0.145, 5.261, 21.488], [2.533, 0.222, 18.242], [7.92, 1.756, 21.689], [3.582, 5.019, 18.51], [5.995, 1.622, 17.513], [7.48, 3.49, 17.679], [1.56, 3.506, 21.971], [5.868, 8.801, 19.095], [8.251, 7.005, 23.502], [5.44, 0.007, 23.45], [7.921, 5.256, 21.688], [1.235, 3.579, 19.714], [5.279, 1.549, 19.438], [7.923, 8.755, 21.689], [5.441, 3.507, 23.451], [4.144, 5.255, 23.077], [6.554, 5.474, 17.817], [3.596, 0.512, 16.554], [4.145, 1.754, 23.078], [8.017, -0.054, 17.39], [6.517, 7.033, 19.958], [0.145, 8.76, 21.488], [5.394, 5.26, 21.494], [3.501, 2.151, 18.81], [0.192, 3.507, 23.444], [2.999, 3.506, 23.499], [9.027, 4.824, 17.661], [8.696, 1.843, 17.867], [10.211, 1.73, 19.305], [6.177, 3.494, 19.587], [6.809, 0.004, 21.978], [0.67, 4.933, 14.948], [9.482, 10.228, 18.903], [9.534, 6.998, 19.155], [3.0, 0.005, 23.5], [2.587, 6.919, 18.196], [0.145, 1.76, 21.486], [2.673, 8.756, 21.685], [1.278, 0.102, 19.909], [9.396, 5.255, 23.073], [6.808, 3.506, 21.977], [5.393, 1.761, 21.493], [2.322, 3.467, 17.894], [1.116, 1.752, 17.801], [2.999, 7.005, 23.498], [0.116, 8.666, 19.405], [2.672, 5.256, 21.687], [7.764, 4.21, 13.695], [8.355, 0.466, 11.114], [2.288, 6.767, 16.211], [3.981, 1.77, 13.264], [1.496, 7.429, 13.088], [4.974, 5.968, 15.557], [8.512, 8.396, 14.764], [6.702, 10.171, 13.643], [5.665, 0.88, 14.958], [1.062, 5.24, 17.673], [0.338, 0.184, 13.246], [7.461, 6.577, 15.439], [5.901, 9.721, 17.08], [8.949, 10.281, 15.79]]}, "run_times": ["melt and quench of 2 cells with the learned potential PET-MAD, 64 runs (158 atoms): 1,926 to 5,491 s each on 4 vCPUs (AMD EPYC, Intel Xeon).", "r²SCAN relaxation, 122 runs (158 atoms): 113 to 1,238 s each on 16 vCPUs (AMD EPYC, Intel Xeon).", "HSE06 single point, 3 runs (158 atoms): 436 to 869 s each on 16 vCPUs (AMD EPYC, Intel Xeon)."]}